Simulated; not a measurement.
{"material": "amorphous SiO₂/largely crystalline HfO₂ with an oxide layer of 50% Be and 50% Y", "family": "dipole layers between amorphous silica and largely crystalline hafnia", "design": {"dopant": "Be", "codopant": "Y", "share": 50}, "added_cations_1e14_per_cm2": {"Be": 3.63, "Y": 3.63}, "method": "Learned potentials made this structure. NEP89 quenched the two films, and PET-MAD relaxed them, and then, with every mass set to 25 u, melted the middle of the stack at 5000 K, held it at 3200 K for 4.5 ps, cooled it to 1400 K in 9 ps and then to 100 K, and relaxed it. r²SCAN at 500 eV (PAW, Γ point, dipole correction) then relaxed it for up to 12 steps, towards 0.12 eV/Å. Atoms tagged 0 stayed where the potentials put them, and those tagged 2 moved as one body. The undoped stacks' and crystalline oxides' values were calculated beforehand in the DFT code, with the same PAW files. A threshold shift is the vacuum step of a blank, which is the same stack with a layer of HfO₂, less this stack's.", "check_against_measurements": "This method missed its check: for six elements, differences between mean shifts were 0.32 V off, where 0.25 was allowed and predicting no change gives 0.44. That supports a large change's direction, and not its size. The other quantities are unchecked. No measured shift was compared for Be. Measured with Y alone, in other stacks: −0.14 V for 0.1 nm of its oxide, and −0.22 V for 0.7 nm (Zheng et al., IEEE Transactions on Electron Devices, 2022).", "limits": "There is no silicon channel, gate metal or fixed charge, and the layer was put at the interface by hand. The potentials have no explicit long-range electrostatics. PET-MAD's energies favour large dipoles more than r²SCAN's do, so it probably exaggerates differences between layers. The slab's free faces can set its gap. The melt's height is fixed by an assumed volume for each oxide, which the added thickness mostly repeats.", "note": "This is one small glass. Its step scatters from glass to glass by 0.6 to 1.2 V, depending on the layer, so only the mean of many is a prediction. A state's shares are as the DFT code divides it among the atoms, and another division would give other shares.", "zero_of_the_shifts": "The blank only adds HfO₂ to HfO₂, which should shift nothing, yet its vacuum step lies 0.26 ± 0.05 V from that of the stack with no layer, for an unknown cause. So the zero of these shifts is unsure by about that much, and those from the blank were mostly more negative than the measured ones. This layer's mean shift is negative from the blank and positive from the stack with no layer, so the calculation doesn't show which way it moves a threshold.", "threshold_shift_of_all_cells_V": {"mean": -0.148, "standard_error": 0.07, "cells": 128, "mean_from_the_stack_with_no_layer": 0.117}, "r2SCAN": {"vacuum_step_hafnia_less_silica_eV": -1.625, "slab_gap_eV": 4.285, "highest_filled_state_shares": {"Si": 0.03, "O": 0.95, "Hf": 0.0, "Y": 0.01, "Be": 0.0}, "lowest_empty_state_shares": {"Si": 0.0, "O": 0.41, "Hf": 0.58, "Y": 0.01, "Be": 0.0}, "threshold_shift_V": 0.378, "largest_force_left_eV_per_angstrom": 0.113, "dopants": {"Be": {"effective_coordination_number": 3.07, "oxygen_bond_angstrom": 1.563, "share_of_its_oxygens_on_Si": 0.62, "share_of_its_oxygens_on_Hf": 0.46}, "Y": {"effective_coordination_number": 4.29, "oxygen_bond_angstrom": 2.206, "share_of_its_oxygens_on_Si": 0.68, "share_of_its_oxygens_on_Hf": 0.37}}, "Si_O_Si_bridges": 39, "oxygens_on_one_Si": 18, "O_O_bonds": 0}, "structure_from_the_learned_potentials": {"cell_angstrom": [10.5, 10.5, 28.0], "elements": "Si O O O O O O Si O Si O O Si O Si Si O O O O O O O Si O Si Si Si O Si O O Si O Si O O O Si Si O O O O O O Si Si O O O O O O Si Si O O O O O Si Si O O O O Si O Si O Si Hf O O Hf O O Hf Hf Hf O O Hf O O Hf O O O O O O Hf Hf O O Hf O O O O O O O O Hf O O Hf O O Hf Hf O O Hf O O O O O O Hf O Hf O O O Hf O O O Hf Hf Hf Hf O O O O O Hf Hf O O Y Be O O O O Be Be Be Y O O O O Y Y", "tags": "111010101010111010011001010101100011111010010110000111001101001101000001211112221112221121212212111211121112221221221211222121111212212121212222111111111111111111", "positions_angstrom": [[3.203, 6.14, 14.444], [2.48, 10.453, 11.0], [8.994, 5.617, 13.939], [4.388, 4.452, 5.936], [2.653, 7.763, 11.539], [7.135, 4.186, 5.869], [9.963, 0.227, 13.438], [8.097, 5.47, 6.245], [8.037, 3.802, 9.85], [2.338, 1.19, 5.681], [6.601, 1.473, 9.645], [5.652, 2.505, 7.314], [6.044, 7.51, 9.464], [7.146, 6.364, 9.779], [9.145, 6.979, 14.744], [0.326, 8.301, 8.306], [9.961, 8.226, 13.968], [5.387, 7.601, 7.914], [7.51, 8.94, 6.847], [9.031, 0.141, 10.072], [4.258, 6.533, 13.213], [2.685, 3.723, 7.649], [7.8, 0.941, 7.438], [10.181, 1.878, 13.371], [9.202, 10.196, 5.292], [6.057, 1.95, 11.135], [0.176, 9.542, 5.623], [3.818, 6.649, 11.64], [9.549, 5.746, 5.544], [3.4, 1.258, 10.879], [8.492, 8.837, 11.816], [5.148, 8.707, 5.652], [6.307, 1.23, 8.085], [0.181, 9.492, 7.238], [1.866, 8.971, 10.848], [4.892, 7.212, 10.571], [9.491, 8.213, 9.262], [7.756, 0.095, 15.389], [7.405, 4.977, 8.994], [5.132, 10.328, 5.908], [1.768, 5.808, 13.77], [1.743, 5.409, 5.708], [5.978, 4.854, 8.15], [2.984, 2.623, 11.709], [0.517, 6.892, 7.515], [3.477, 1.788, 9.341], [6.901, 9.199, 15.506], [0.481, 6.482, 5.941], [0.49, 7.967, 5.156], [2.345, 2.781, 5.223], [3.814, 0.568, 5.363], [6.909, 8.877, 9.743], [1.572, 8.62, 9.302], [1.939, 5.794, 17.356], [2.765, 4.144, 6.078], [6.256, 7.944, 6.583], [5.424, 3.426, 11.05], [7.058, 1.801, 12.386], [8.501, 5.274, 7.82], [4.859, 0.849, 11.406], [6.557, 0.323, 5.246], [7.849, 10.387, 6.176], [9.777, 9.249, 12.666], [0.552, 9.068, 11.762], [1.267, 0.123, 5.051], [0.928, 2.564, 9.237], [5.297, 0.058, 7.534], [2.272, 2.344, 8.394], [1.971, 1.234, 7.264], [5.749, 4.013, 6.76], [7.004, 6.656, 5.965], [8.471, 9.156, 10.147], [9.96, 2.207, 22.514], [1.084, 0.867, 16.626], [7.035, 3.849, 19.216], [0.651, 5.656, 18.868], [3.97, 2.148, 17.158], [3.562, 3.956, 22.94], [2.12, 7.455, 21.419], [4.711, 5.704, 22.506], [3.189, 7.394, 17.692], [4.537, 5.911, 17.262], [4.604, 7.471, 19.198], [9.958, 5.706, 22.522], [5.96, 5.705, 20.922], [6.002, 0.454, 22.888], [0.523, 2.284, 18.556], [9.355, 2.179, 17.191], [8.811, 7.458, 22.949], [6.956, 9.103, 17.201], [8.814, 0.463, 22.948], [1.854, 0.533, 19.124], [8.812, 3.955, 22.944], [4.709, 9.202, 22.512], [0.417, 9.264, 18.869], [0.71, 9.2, 20.937], [9.814, 6.761, 16.195], [8.063, 3.779, 17.441], [9.784, 4.224, 18.518], [0.753, 3.958, 22.887], [7.145, 7.559, 19.264], [4.534, 0.406, 18.982], [4.307, 9.117, 17.222], [3.238, 9.203, 21.125], [9.886, 7.376, 18.899], [2.964, 10.156, 15.368], [3.078, 0.327, 17.376], [8.49, 2.208, 21.125], [0.754, 0.456, 22.887], [7.376, 7.457, 21.415], [9.827, 0.53, 19.042], [3.562, 7.454, 22.939], [9.961, 9.206, 22.524], [5.797, 5.738, 18.816], [8.489, 9.209, 21.138], [3.234, 5.705, 21.123], [8.345, 0.486, 17.628], [0.717, 2.206, 20.931], [1.442, 3.221, 16.863], [7.11, 0.348, 19.244], [0.708, 5.709, 20.935], [3.241, 2.204, 21.13], [6.003, 3.961, 22.887], [5.483, 2.201, 18.806], [3.563, 0.453, 22.943], [5.658, 9.19, 18.876], [1.734, 8.948, 17.383], [6.799, 2.042, 17.254], [1.788, 3.908, 19.292], [7.376, 0.458, 21.42], [1.889, 7.448, 19.349], [8.488, 5.708, 21.134], [6.002, 7.451, 22.883], [8.422, 7.51, 17.556], [7.373, 3.958, 21.415], [3.258, 4.171, 17.126], [4.709, 2.205, 22.519], [9.557, 9.33, 17.181], [5.963, 2.211, 20.936], [4.563, 4.003, 18.816], [0.752, 7.457, 22.896], [5.963, 9.201, 20.93], [2.124, 3.954, 21.414], [2.126, 0.454, 21.416], [3.238, 5.136, 11.31], [10.435, 2.549, 11.937], [1.599, 4.022, 12.643], [4.045, 8.998, 15.419], [8.986, 2.714, 14.08], [7.486, 3.917, 15.475], [7.755, 7.81, 15.217], [5.483, 9.268, 14.855], [8.568, 4.24, 14.44], [1.149, 2.179, 15.803], [4.01, 3.795, 11.199], [6.953, 1.961, 14.525], [7.4, 5.755, 17.478], [3.577, 4.705, 15.185], [3.197, 7.504, 15.421], [1.008, 2.302, 14.25], [9.446, 2.196, 9.912], [0.921, 9.472, 15.475]]}, "structure_after_r2SCAN": {"cell_angstrom": [10.5, 10.5, 28.0], "elements": "Si O O O O O O Si O Si O O Si O Si Si O O O O O O O Si O Si Si Si O Si O O Si O Si O O O Si Si O O O O O O Si Si O O O O O O Si Si O O O O O Si Si O O O O Si O Si O Si Hf O O Hf O O Hf Hf Hf O O Hf O O Hf O O O O O O Hf Hf O O Hf O O O O O O O O Hf O O Hf O O Hf Hf O O Hf O O O O O O Hf O Hf O O O Hf O O O Hf Hf Hf Hf O O O O O Hf Hf O O Y Be O O O O Be Be Be Y O O O O Y Y", "tags": "111010101010111010011001010101100011111010010110000111001101001101000001211112221112221121212212111211121112221221221211222121111212212121212222111111111111111111", "positions_angstrom": [[3.051, 6.093, 14.242], [2.354, 10.517, 11.027], [8.929, 5.527, 13.669], [4.388, 4.452, 5.936], [2.712, 7.862, 11.526], [7.135, 4.186, 5.869], [9.915, 0.17, 13.316], [8.097, 5.47, 6.245], [7.999, 3.784, 9.831], [2.338, 1.19, 5.681], [6.564, 1.45, 9.643], [5.652, 2.505, 7.314], [6.046, 7.509, 9.442], [7.162, 6.378, 9.762], [9.03, 6.86, 14.533], [0.326, 8.301, 8.306], [9.864, 8.146, 13.846], [5.387, 7.601, 7.914], [7.51, 8.94, 6.847], [9.024, 0.12, 10.021], [4.204, 6.434, 13.1], [2.685, 3.723, 7.649], [7.8, 0.941, 7.438], [10.087, 1.835, 13.2], [9.202, 10.196, 5.292], [5.979, 1.974, 11.094], [0.176, 9.542, 5.623], [3.776, 6.647, 11.541], [9.549, 5.746, 5.544], [3.321, 1.288, 10.882], [8.412, 8.8, 11.725], [5.148, 8.707, 5.652], [6.307, 1.23, 8.085], [0.181, 9.492, 7.238], [1.842, 8.998, 10.83], [4.894, 7.192, 10.523], [9.476, 8.193, 9.228], [7.603, -0.002, 15.144], [7.4, 4.982, 8.99], [5.132, 10.328, 5.908], [1.632, 5.826, 13.506], [1.743, 5.409, 5.708], [5.978, 4.854, 8.15], [2.906, 2.679, 11.657], [0.517, 6.892, 7.515], [3.461, 1.763, 9.332], [6.763, 9.093, 15.235], [0.481, 6.482, 5.941], [0.49, 7.967, 5.156], [2.345, 2.781, 5.223], [3.814, 0.568, 5.363], [6.88, 8.897, 9.67], [1.577, 8.632, 9.284], [1.76, 5.744, 17.107], [2.765, 4.144, 6.078], [6.256, 7.944, 6.583], [5.343, 3.445, 10.981], [6.992, 1.82, 12.315], [8.501, 5.274, 7.82], [4.777, 0.884, 11.416], [6.557, 0.323, 5.246], [7.849, 10.387, 6.176], [9.702, 9.19, 12.561], [0.497, 8.963, 11.699], [1.267, 0.123, 5.051], [0.932, 2.597, 9.232], [5.297, 0.058, 7.534], [2.272, 2.344, 8.394], [1.971, 1.234, 7.264], [5.749, 4.013, 6.76], [7.004, 6.656, 5.965], [8.439, 9.147, 10.076], [9.753, 2.145, 22.244], [0.948, 0.818, 16.364], [6.85, 3.763, 18.955], [0.451, 5.601, 18.595], [3.802, 2.101, 16.911], [3.355, 3.894, 22.671], [1.912, 7.392, 21.149], [4.503, 5.642, 22.237], [3.01, 7.34, 17.441], [4.35, 5.847, 17.012], [4.417, 7.417, 18.946], [9.751, 5.644, 22.252], [5.753, 5.643, 20.652], [5.795, 0.392, 22.618], [0.343, 2.219, 18.29], [9.182, 2.109, 16.935], [8.603, 7.395, 22.679], [6.788, 9.01, 16.928], [8.606, 0.401, 22.679], [1.678, 0.478, 18.869], [8.604, 3.893, 22.674], [4.502, 9.14, 22.242], [0.24, 9.191, 18.593], [0.502, 9.138, 20.667], [9.608, 6.564, 16.009], [7.905, 3.731, 17.197], [9.603, 4.154, 18.277], [0.546, 3.896, 22.617], [6.957, 7.509, 19.006], [4.363, 0.348, 18.724], [4.156, 9.056, 16.965], [3.03, 9.141, 20.855], [9.695, 7.313, 18.656], [2.879, 10.134, 15.116], [2.929, 0.277, 17.132], [8.282, 2.145, 20.855], [0.546, 0.394, 22.617], [7.168, 7.394, 21.145], [9.653, 0.458, 18.775], [3.355, 7.392, 22.67], [9.754, 9.144, 22.254], [5.602, 5.679, 18.555], [8.281, 9.146, 20.868], [3.027, 5.643, 20.854], [8.188, 0.408, 17.363], [0.509, 2.143, 20.662], [1.257, 3.173, 16.625], [6.928, 0.291, 18.963], [0.501, 5.647, 20.665], [3.034, 2.141, 20.86], [5.796, 3.899, 22.617], [5.317, 2.142, 18.532], [3.355, 0.39, 22.673], [5.487, 9.126, 18.604], [1.587, 8.913, 17.129], [6.632, 1.991, 16.956], [1.605, 3.857, 19.027], [7.169, 0.395, 21.151], [1.693, 7.395, 19.08], [8.28, 5.646, 20.864], [5.795, 7.389, 22.613], [8.237, 7.432, 17.309], [7.166, 3.896, 21.145], [3.065, 4.114, 16.906], [4.502, 2.142, 22.25], [9.395, 9.241, 16.93], [5.756, 2.149, 20.667], [4.382, 3.942, 18.579], [0.545, 7.395, 22.627], [5.756, 9.138, 20.66], [1.917, 3.892, 21.144], [1.918, 0.391, 21.146], [3.149, 5.177, 11.126], [10.278, 2.514, 11.764], [1.396, 4.067, 12.364], [3.919, 8.938, 15.189], [8.908, 2.632, 13.967], [7.374, 3.923, 15.235], [7.632, 7.705, 14.971], [5.344, 9.119, 14.586], [8.475, 4.164, 14.191], [1.023, 2.136, 15.552], [3.928, 3.837, 11.129], [6.832, 1.938, 14.412], [7.199, 5.688, 17.254], [3.363, 4.651, 14.975], [3.013, 7.468, 15.197], [0.935, 2.286, 14.014], [9.396, 2.165, 9.735], [0.86, 9.442, 15.19]]}, "run_times": ["melt and quench of 2 cells with the learned potential PET-MAD, 64 runs (162 atoms): 2,547 to 5,842 s each on 4 vCPUs (AMD EPYC, Intel Xeon).", "r²SCAN relaxation, 128 runs (162 atoms): 96 to 943 s each on 16 vCPUs (AMD EPYC, Intel Xeon).", "HSE06 single point, 4 runs (162 atoms): 410 to 901 s each on 16 vCPUs (AMD EPYC, Intel Xeon)."]}